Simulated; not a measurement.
{"material": "amorphous Ti₄₀Al₃₃Hf₂₇ oxide", "nominal_atomic_percent": {"Al": 11.64, "Hf": 9.52, "O": 64.73, "Ti": 14.11}, "how_its_cells_were_made": "The learned potential PET-MAD-S 1.6 cooled 6 melts of about 101 atoms (starting temperature 3600 to 4300 K) at 78 to 94 K/ps, with its pressure corrected to DFT's, to 45% of their starting temperature, and then to 300 K in a few ps. VASP, in r²SCAN+rVV10 without spin, then relaxed each glass's atoms and volume at 0 K. Springs kept the hot anions from pairing. So fast a quench leaves more disorder than a real glass has, and the composition may really crystallise or unmix.", "cell": "Number 4 of 6. One cell's values scatter about the glass's.", "atoms_in_the_cell": {"Al": 12, "Hf": 9, "O": 66, "Ti": 15}, "structure": {"method": "A learned potential's quench, last relaxed in r²SCAN+rVV10 by our DFT code.", "cubic_cell_side_angstrom": 10.514, "positions_angstrom": {"Al": [[0.21, 7.09, 2.53], [0.29, 3.04, 9.62], [2.0, 1.22, 3.73], [6.2, 9.96, 0.62], [1.08, 9.13, 5.25], [5.69, 7.83, 2.91], [5.32, 0.35, 3.23], [8.05, 1.84, 8.53], [5.8, 5.43, 5.39], [4.24, 6.92, 7.67], [6.12, 2.78, 10.32], [5.99, 8.79, 8.76]], "Hf": [[4.57, 3.04, 4.19], [8.84, 9.42, 7.09], [7.53, 4.92, 2.66], [1.43, 4.27, 4.59], [2.18, 1.62, 6.79], [10.08, 3.66, 7.03], [1.31, 8.65, 8.68], [8.24, 1.89, 1.58], [3.51, 0.42, 9.55]], "O": [[6.49, 6.36, 1.59], [2.81, 8.61, 5.19], [8.44, 2.23, 6.63], [10.22, 2.11, 0.61], [10.04, 4.04, 5.07], [4.04, 7.14, 2.95], [5.12, 8.82, 1.48], [1.47, 2.76, 2.81], [6.34, 2.55, 8.41], [5.61, 4.43, 9.78], [7.27, 8.82, 10.33], [7.02, 10.39, 6.3], [0.41, 8.93, 6.86], [5.02, 3.78, 6.12], [5.36, 7.13, 9.15], [9.91, 4.8, 0.37], [6.33, 4.3, 4.08], [1.49, 6.31, 4.93], [3.63, 2.19, 8.15], [0.84, 4.63, 8.83], [9.25, 10.32, 5.25], [3.69, 1.11, 2.95], [7.91, 6.1, 9.49], [0.89, 5.38, 2.62], [4.71, 8.73, 7.47], [6.01, 1.57, 4.36], [9.12, 3.57, 2.49], [10.43, 8.41, 3.94], [0.72, 2.05, 8.17], [6.63, 6.78, 4.17], [2.28, 10.4, 8.08], [9.65, 7.59, 1.09], [1.83, 3.62, 0.33], [7.28, 8.27, 7.74], [8.78, 0.2, 8.52], [4.56, 6.65, 5.92], [6.82, 5.47, 6.82], [7.43, 1.53, 10.28], [2.25, 0.99, 0.54], [6.43, 0.61, 1.89], [9.14, 3.2, 8.9], [4.22, 3.63, 2.28], [3.82, 5.15, 8.17], [3.98, 0.53, 6.02], [1.71, 7.91, 2.0], [9.08, 6.22, 3.19], [7.91, 8.91, 3.21], [3.53, 4.89, 4.37], [2.99, 9.01, 10.19], [5.39, 10.25, 9.58], [3.39, 6.21, 0.29], [5.34, 9.3, 4.06], [1.03, 6.86, 9.9], [1.4, 0.39, 5.21], [2.55, 7.16, 8.07], [6.9, 3.48, 1.33], [1.55, 3.65, 6.52], [0.75, 0.19, 2.78], [9.15, 10.38, 1.37], [4.5, 2.05, 0.13], [0.38, 9.7, 10.21], [8.51, 1.21, 3.5], [8.75, 7.48, 6.02], [2.73, 2.47, 4.87], [9.63, 8.02, 8.84], [9.58, 5.6, 7.6]], "Ti": [[3.18, 6.69, 4.55], [6.26, 6.01, 10.28], [9.14, 8.86, 10.51], [3.16, 2.65, 1.31], [9.38, 10.08, 3.37], [9.98, 5.95, 9.49], [0.3, 3.94, 1.74], [8.39, 7.5, 4.27], [7.71, 1.16, 5.33], [2.39, 5.63, 9.35], [7.98, 6.54, 7.54], [4.43, 9.43, 5.77], [0.55, 0.46, 0.97], [3.26, 7.82, 1.17], [4.87, 3.54, 7.9]]}}, "density": {"method": "The volume that VASP's r²SCAN+rVV10 gave after the learned potential's quench.", "known_error": "It was 4% from the measured density (root mean square) in 45 oxide glasses and dense films.", "g_per_cm3": 5.29}, "thermal_conductivity": {"method": "Calculated by the harmonic theory of Allen and Feldman, in r²SCAN+rVV10 without spin, by our plane-wave PAW DFT code. That relaxed the cell's atoms again at its volume, to 0.003 eV/Å, and found its force constants by perturbation theory, at 500 eV and Γ. They were interpolated to 4×4×4 wavevectors, with the long-ranged forces of the Born charges. A mode's diffusivity sums its couplings to the others by the heat flux, and we gave that sum's delta function a Gaussian's standard deviation of 1.3 meV, which is four spacings of the lower half of the modes. The modes have Bose–Einstein statistics, and the structure is frozen at every temperature. Anharmonicity, the long free paths of sound waves, any electrons' heat and a film's interfaces are left out.", "known_error": "It usually reads low, and it failed its check on films. For about 55 bulk oxide glasses at room temperature, it gave a median 0.8 of the measured value, and 0.65 to 1.1 for eight in ten. About a quarter of those were measured as diffusivities, which we multiplied by our own heat capacities. For 19 oxide and nitride films the median was 0.8 too, but that range was 0.5 to 1.6, and it predicted the changes between one laboratory's films no better than assuming none. In–Zn and In–Ga–Zn oxides read 0.45 to 0.75, and no oxide of Hf or Zr could be checked. Other temperatures are nearly unchecked, and the cold values can be much lower still, as Si₃N₄'s was at 100 K.", "at_300_k_w_per_m_k": 1.03, "along_x_y_and_z_at_300_k_w_per_m_k": [1.03, 0.972, 1.08], "by_temperature_w_per_m_k": {"100 K": 0.424, "150 K": 0.639, "200 K": 0.807, "250 K": 0.933, "300 K": 1.03, "400 K": 1.15, "500 K": 1.22, "600 K": 1.26}}, "dielectric_response": {"method": "Perturbation theory in r²SCAN+rVV10 by our DFT code, on a shifted 2×2×2 mesh, with the ions' part from the harmonic modes at Γ. One soft mode can dominate that part in a cell.", "known_error": "These weren't themselves checked against measurements. In 356 oxide cells both constants were a median 2% above those of a method in VASP, whose static constant erred by about 25% against measured oxides. That one was 1.6 to 1.8 times too high for five of nine films with much La or Zr, and only 0.4 to 0.6 of the four highest measured constants, those of Nb₂O₅, SrTa₂O₆, LaLuO₃ and a bismuth borate.", "electronic_dielectric_constant": 4.25, "static_dielectric_constant": 15.8, "mean_born_charges_e": {"Al": 3.23, "Hf": 4.96, "O": -2.29, "Ti": 4.52}}, "run_times": ["r²SCAN+rVV10 relaxation, perturbation theory with a field and Allen–Feldman sums in our DFT code (102 atoms): 699 s on 16 vCPUs (Intel Xeon)."]}